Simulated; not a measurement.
{"material": "amorphous La₀.₈Sc₀.₂O₁.₅ on GaN", "family": "amorphous insulators on GaN and silicon carbide", "design": {"channel": "GaN", "host": "La", "guest": "Sc", "share": 0.2, "nitrogen": 0}, "what": "one cell of amorphous La₀.₈Sc₀.₂O₁.₅", "formula": "La32Sc8O60", "method": "Quenched from the melt with the learned potential PET-MAD, which also gave the vibrations, and relaxed with its cell in r²SCAN (our DFT code). The gap with vibrations is from one snapshot, so its difference from the gap at rest is noisy. A gap is at Γ. It passes over one filled level for every 20 anions, and up to as many empty ones that are spread over fewer than ten atoms. The optical permittivity is from r²SCAN in VASP.", "check_against_measurements": {"summary": "Barriers for holes were compared with 18 photoemission values from three groups, mostly of simple oxides on GaN. A change of insulator within one group's values was 0.63 eV off, against 1.03 eV for predicting no change, but among the metal oxides alone it was hardly better than predicting no change. Barriers for electrons failed the same check (1.6 eV off, no better than no change), and oxynitrides, the interface's own dipole and the other properties are unchecked.", "properties": {"barrier for holes": {"bar": "missed, with an error in a change of 0.63 eV, where 0.5 was allowed and predicting no change gives 1.03", "least_change_taken_as_resolved": "0.65 eV"}}, "failed": {"barrier for electrons": "an error in a change of 1.63 eV, against a bar of 0.50 and 1.60 for predicting no change"}}, "known_limit": "Against 12 measured cases on GaN and SiC, ten of this method's conduction edges were within about 0.8 eV, as often high as low. MgO's was about 3 eV too low, and that of an oxide of Al and Ti 1.5 eV too high. So a change in the barrier for electrons between insulators was no better than predicting none.", "caveats": ["By our own rule, a cell is partly crystallised if its cations' strongest Bragg peak is over half a perfect crystal's. Glassy ones have 0.15 to 0.4 of it, and some lie between.", "The hybrid's gaps of these glasses can miss those of real films by about 2 eV either way. Silica's is 9.9 eV against a measured 8.9 (Afanas'ev and Stesmans, 2000), and MgO's barriers on GaN are 2.3 eV for holes and 0.1 for electrons, against a measured 1.2 and 2.8 (Supardan and colleagues, 2019)."], "quench_ps": 13.8, "partly_crystallised": false, "density_g_cm3": 5.815, "optical_permittivity_zz": 4.236, "gap_ev": {"r2scan": 3.884, "hse06": 4.909, "dielectric_dependent_pbe0": 5.526, "dielectric_dependent_pbe0_with_vibrations": 5.346}, "cations": {"La": {"anions_around": 6.531, "median_bond_angstrom": 2.469}, "Sc": {"anions_around": 5.375, "median_bond_angstrom": 2.088}}, "largest_force_left_ev_angstrom": 0.028, "structure_from_learned_potential": {"lattice_angstrom": [[11.831, 0.0, 0.0], [0.0, 11.831, 0.0], [0.0, 0.0, 11.831]], "sites_fractional": [["O", 0.8349, 0.6354, 0.9776], ["La", 0.4831, 0.594, 0.7675], ["O", 0.184, 0.1503, 0.7359], ["O", 0.5364, 0.0738, 0.8307], ["La", 0.0917, 0.3568, 0.395], ["La", 0.4212, 0.4602, 0.3638], ["O", 0.9893, 0.6655, 0.48], ["La", 0.6769, 0.7547, 0.9691], ["O", 0.4129, 0.9089, 0.0127], ["O", 0.5325, 0.8932, 0.307], ["La", 0.3503, 0.8874, 0.3812], ["O", 0.257, 0.588, 0.6853], ["Sc", 0.0847, 0.8306, 0.5283], ["O", 0.0495, 0.384, 0.656], ["O", 0.0549, 0.6812, 0.1013], ["La", 0.1435, 0.6506, 0.3202], ["La", 0.9928, 0.0576, 0.3911], ["La", 0.2638, 0.027, 0.9317], ["O", 0.8921, 0.3615, 0.9269], ["La", 0.2776, 0.3778, 0.6614], ["O", 0.2327, 0.5164, 0.4494], ["O", 0.3548, 0.512, 0.1327], ["Sc", 0.7559, 0.2862, 0.0071], ["La", 0.2627, 0.2132, 0.1819], ["O", 0.7345, 0.4183, 0.6275], ["O", 0.1591, 0.986, 0.5283], ["O", 0.4259, 0.0129, 0.5234], ["O", 0.9227, 0.8998, 0.5337], ["O", 0.861, 0.6183, 0.6905], ["Sc", 0.3386, 0.6392, 0.5383], ["Sc", 0.2583, 0.766, 0.7717], ["O", 0.0667, 0.4863, 0.2485], ["La", 0.5664, 0.3225, 0.6199], ["O", 0.8304, 0.344, 0.1542], ["O", 0.0367, 0.2009, 0.5041], ["O", 0.7296, 0.7427, 0.481], ["O", 0.4523, 0.4875, 0.5601], ["O", 0.7834, 0.9041, 0.3072], ["O", 0.4033, 0.7484, 0.662], ["La", 0.9081, 0.5364, 0.1504], ["La", 0.6141, 0.714, 0.308], ["La", 0.3575, 0.741, 0.0671], ["La", 0.4904, 0.2499, 0.9018], ["O", 0.3783, 0.0785, 0.2893], ["O", 0.9473, 0.0173, 0.1859], ["O", 0.0427, 0.8444, 0.342], ["La", 0.8802, 0.2629, 0.5881], ["O", 0.2543, 0.8001, 0.225], ["La", 0.5086, 0.0236, 0.1385], ["La", 0.791, 0.4908, 0.824], ["O", 0.5549, 0.6941, 0.1139], ["O", 0.181, 0.048, 0.1137], ["O", 0.3715, 0.2179, 0.5934], ["O", 0.6835, 0.2645, 0.8451], ["O", 0.463, 0.3905, 0.7638], ["O", 0.2426, 0.3737, 0.8462], ["O", 0.6186, 0.7694, 0.782], ["La", 0.0627, 0.2822, 0.8382], ["La", 0.5449, 0.4936, 0.092], ["O", 0.8049, 0.1287, 0.0253], ["O", 0.801, 0.1496, 0.4409], ["O", 0.0768, 0.2057, 0.2724], ["La", 0.9991, 0.7313, 0.912], ["O", 0.4353, 0.6703, 0.3915], ["O", 0.9, 0.1401, 0.7398], ["Sc", 0.2751, 0.0666, 0.6245], ["O", 0.3035, 0.296, 0.3626], ["La", 0.0902, 0.883, 0.1458], ["Sc", 0.4078, 0.1753, 0.4281], ["O", 0.8762, 0.3901, 0.4156], ["Sc", 0.7801, 0.0072, 0.1619], ["O", 0.5952, 0.3062, 0.0661], ["O", 0.0592, 0.09, 0.9179], ["O", 0.2275, 0.7536, 0.4784], ["La", 0.8089, 0.5528, 0.4913], ["O", 0.0951, 0.7854, 0.7025], ["O", 0.6805, 0.931, 0.0516], ["La", 0.2022, 0.4922, 0.9912], ["O", 0.3854, 0.1534, 0.0373], ["La", 0.7409, 0.0644, 0.8403], ["O", 0.2976, 0.9407, 0.7441], ["O", 0.1806, 0.8351, 0.933], ["O", 0.5441, 0.2749, 0.4243], ["O", 0.6174, 0.5481, 0.9108], ["O", 0.1375, 0.3153, 0.0414], ["La", 0.9959, 0.1831, 0.0911], ["La", 0.0309, 0.0003, 0.7474], ["La", 0.0619, 0.5788, 0.6568], ["La", 0.6679, 0.003, 0.4312], ["O", 0.6803, 0.9766, 0.6374], ["La", 0.7202, 0.2943, 0.3061], ["O", 0.8741, 0.89, 0.8292], ["O", 0.6686, 0.1047, 0.2452], ["O", 0.0611, 0.5609, 0.8601], ["O", 0.6083, 0.4906, 0.2841], ["Sc", 0.881, 0.7886, 0.3842], ["La", 0.5015, 0.9218, 0.7058], ["O", 0.8284, 0.6495, 0.2913], ["La", 0.789, 0.808, 0.6639], ["O", 0.3444, 0.657, 0.8898]]}, "structure_after_r2scan": {"lattice_angstrom": [[12.199, 0.113, -0.265], [0.113, 12.193, 0.151], [-0.265, 0.151, 11.075]], "sites_fractional": [["O", 0.8372, 0.6442, 0.9815], ["La", 0.5029, 0.6116, 0.7512], ["O", 0.1834, 0.1236, 0.771], ["O", 0.5254, 0.041, 0.8634], ["La", 0.0739, 0.3652, 0.3957], ["La", 0.3972, 0.4669, 0.3273], ["O", 0.0064, 0.6659, 0.4819], ["La", 0.6778, 0.7487, 0.9875], ["O", 0.3873, 0.913, 0.0974], ["O", 0.5392, 0.8951, 0.3285], ["La", 0.3414, 0.9111, 0.346], ["O", 0.292, 0.6219, 0.693], ["Sc", 0.0846, 0.8279, 0.5312], ["O", 0.9899, 0.4215, 0.6164], ["O", 0.0206, 0.7085, 0.1309], ["La", 0.1333, 0.6583, 0.3159], ["La", 0.0059, 0.0679, 0.394], ["La", 0.2674, 0.0023, 0.9416], ["O", 0.8973, 0.3269, 0.9008], ["La", 0.31, 0.4003, 0.6312], ["O", 0.224, 0.5185, 0.4637], ["O", 0.3561, 0.507, 0.1087], ["Sc", 0.7357, 0.2852, 0.9632], ["La", 0.2565, 0.1916, 0.2029], ["O", 0.7472, 0.4336, 0.6279], ["O", 0.1346, 0.9879, 0.5564], ["O", 0.3933, 0.0184, 0.5272], ["O", 0.9227, 0.8932, 0.5489], ["O", 0.8878, 0.6342, 0.7042], ["Sc", 0.3474, 0.6575, 0.5164], ["Sc", 0.2639, 0.7682, 0.7861], ["O", 0.0873, 0.4825, 0.2104], ["La", 0.5865, 0.3492, 0.6277], ["O", 0.7597, 0.3996, 0.0997], ["O", 0.0395, 0.215, 0.534], ["O", 0.7436, 0.7279, 0.4895], ["O", 0.4573, 0.4978, 0.5423], ["O", 0.7801, 0.9127, 0.3114], ["O", 0.47, 0.7453, 0.5858], ["La", 0.8952, 0.5419, 0.1627], ["La", 0.5965, 0.7211, 0.339], ["La", 0.3664, 0.7253, 0.0859], ["La", 0.4622, 0.2231, 0.8655], ["O", 0.4149, 0.1035, 0.2916], ["O", 0.9442, 0.0327, 0.1872], ["O", 0.0304, 0.8517, 0.348], ["La", 0.8647, 0.2573, 0.5924], ["O", 0.2355, 0.785, 0.2184], ["La", 0.5173, 0.0429, 0.1187], ["La", 0.8284, 0.5038, 0.8333], ["O", 0.5639, 0.6716, 0.1278], ["O", 0.1929, 0.0236, 0.2563], ["O", 0.375, 0.2144, 0.6343], ["O", 0.6642, 0.2392, 0.7978], ["O", 0.4601, 0.4059, 0.777], ["O", 0.1943, 0.4134, 0.7883], ["O", 0.6318, 0.7756, 0.7876], ["La", 0.0714, 0.2813, 0.7928], ["La", 0.5589, 0.4728, 0.0643], ["O", 0.7943, 0.1435, 0.0246], ["O", 0.8216, 0.1539, 0.4308], ["O", 0.064, 0.2232, 0.2644], ["La", 0.9992, 0.7334, 0.921], ["O", 0.4079, 0.6596, 0.3411], ["O", 0.9015, 0.1285, 0.7486], ["Sc", 0.264, 0.0615, 0.6331], ["O", 0.3101, 0.294, 0.3845], ["La", 0.0849, 0.8959, 0.1482], ["Sc", 0.4226, 0.1746, 0.4563], ["O", 0.8759, 0.406, 0.3613], ["Sc", 0.7827, 0.0135, 0.1617], ["O", 0.5767, 0.282, 0.0252], ["O", 0.0792, 0.0295, 0.9739], ["O", 0.2321, 0.772, 0.4764], ["La", 0.8435, 0.5522, 0.4982], ["O", 0.0994, 0.7766, 0.7151], ["O", 0.6916, 0.9364, 0.0383], ["La", 0.1783, 0.4648, 0.0143], ["O", 0.3615, 0.1486, 0.0276], ["La", 0.7277, 0.0432, 0.8426], ["O", 0.303, 0.9289, 0.7477], ["O", 0.2005, 0.7978, 0.9476], ["O", 0.5805, 0.2213, 0.4693], ["O", 0.6418, 0.545, 0.8918], ["O", 0.1414, 0.2855, 0.0088], ["La", 0.9862, 0.1824, 0.0644], ["La", 0.021, 0.9901, 0.7493], ["La", 0.0886, 0.5761, 0.6736], ["La", 0.6682, 0.0252, 0.4329], ["O", 0.6709, 0.9758, 0.6437], ["La", 0.714, 0.2963, 0.2846], ["O", 0.8795, 0.8892, 0.842], ["O", 0.6709, 0.1119, 0.2356], ["O", 0.0419, 0.5531, 0.8903], ["O", 0.5757, 0.4304, 0.2763], ["Sc", 0.8756, 0.7954, 0.3832], ["La", 0.4978, 0.9062, 0.7003], ["O", 0.8207, 0.6561, 0.2914], ["La", 0.79, 0.805, 0.6708], ["O", 0.4138, 0.7319, 0.8743]]}, "run_times": ["r²SCAN and HSE06 on the channel's crystal in our DFT code (4 atoms): 11 s on 16 vCPUs (Intel Xeon).", "melt, quench and vibrations of the glass with PET-MAD, 6 runs (100 atoms): 1,864 to 2,225 s each on 4 vCPUs (AMD EPYC).", "r²SCAN relaxation of the glass in our DFT code, 6 runs (100 atoms): 293 to 573 s each on 16 vCPUs (AMD EPYC, Intel Xeon).", "levels of the glass in our DFT code, once with HSE06 and twice with dielectric-dependent PBE0, 6 runs (100 atoms): 297 to 589 s each on 16 vCPUs (AMD EPYC, Intel Xeon).", "melt and quench of the insulator on the channel with PET-MAD, 10 runs (277 atoms): 613 to 1,543 s each on 16 vCPUs (AMD EPYC, Intel Xeon).", "r²SCAN relaxation of the stack in our DFT code, 10 runs (367 atoms): 450 to 1,700 s each on 16 vCPUs (AMD EPYC, Intel Xeon)."]}